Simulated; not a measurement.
{"material": "amorphous La₆₁Al₂₉Ba₁₀ oxynitride with 31% N", "nominal_atomic_percent": {"Al": 12.86, "Ba": 4.43, "La": 27.05, "N": 17.26, "O": 38.41}, "how_its_cells_were_made": "The learned potential PET-MAD-S 1.6 cooled 6 melts of about 98 atoms (starting temperature 3700 to 4100 K) at 82 to 90 K/ps, with its pressure corrected to DFT's, to 45% of their starting temperature, and then to 300 K in a few ps. VASP, in r²SCAN+rVV10 without spin, then relaxed each glass's atoms and volume at 0 K. Springs kept the hot anions from pairing. So fast a quench leaves more disorder than a real glass has, and the composition may really crystallise or unmix.", "cell": "Number 1 of 6. One cell's values scatter about the glass's.", "atoms_in_the_cell": {"Al": 13, "Ba": 4, "La": 26, "N": 17, "O": 37}, "structure": {"method": "A learned potential's quench, last relaxed in r²SCAN+rVV10 by our DFT code.", "cubic_cell_side_angstrom": 11.774, "positions_angstrom": {"Al": [[9.69, 3.57, 1.57], [1.5, 0.41, 9.35], [8.17, 7.84, 7.16], [5.64, 5.87, 7.35], [8.78, 6.51, 1.62], [3.48, 1.2, 0.53], [1.98, 7.85, 0.92], [0.09, 5.77, 1.77], [5.99, 1.48, 10.48], [9.78, 3.5, 4.76], [2.09, 10.79, 0.11], [4.56, 4.17, 4.85], [11.48, 10.84, 10.38]], "Ba": [[8.35, 9.35, 4.32], [0.5, 4.86, 10.21], [6.03, 10.77, 1.03], [10.83, 0.57, 7.01]], "La": [[9.44, 0.29, 2.14], [6.13, 11.5, 7.9], [2.99, 7.54, 3.87], [11.22, 8.61, 8.05], [7.99, 9.17, 10.24], [0.49, 1.69, 0.41], [4.3, 4.39, 10.09], [5.81, 7.09, 1.07], [6.54, 3.23, 1.29], [2.28, 10.55, 6.48], [9.2, 1.71, 10.03], [3.36, 4.68, 2.1], [3.79, 8.46, 9.66], [7.12, 5.53, 4.46], [9.91, 5.34, 7.19], [7.21, 1.68, 4.94], [3.47, 2.31, 7.11], [8.09, 5.44, 10.46], [0.88, 10.81, 3.09], [0.83, 2.96, 3.86], [3.88, 1.12, 3.7], [7.14, 3.26, 7.85], [2.3, 5.82, 7.33], [5.26, 8.7, 6.19], [11.35, 7.32, 4.53], [10.47, 8.93, 0.78]], "N": [[5.18, 4.24, 6.6], [2.5, 0.54, 10.87], [5.28, 1.35, 0.37], [8.47, 7.48, 0.08], [3.01, 3.21, 4.76], [2.6, 2.5, 1.54], [4.29, 9.94, 7.83], [8.4, 4.78, 1.19], [10.25, 9.57, 10.03], [9.73, 7.71, 6.15], [6.89, 6.8, 6.4], [4.7, 5.81, 3.95], [9.41, 3.95, 9.1], [5.21, 4.94, 0.47], [8.3, 3.8, 5.78], [0.25, 10.88, 0.44], [11.47, 0.9, 9.85]], "O": [[1.58, 7.41, 5.74], [7.06, 2.92, 10.59], [6.13, 5.36, 9.0], [7.45, 11.76, 3.38], [5.19, 1.91, 8.92], [4.29, 7.03, 7.48], [3.68, 9.61, 4.66], [5.68, 3.13, 3.71], [0.8, 6.62, 0.39], [5.16, 0.87, 5.86], [11.69, 1.1, 2.58], [10.94, 2.31, 5.32], [0.06, 10.06, 6.23], [7.98, 1.1, 7.22], [10.78, 4.97, 4.83], [8.7, 7.24, 8.74], [9.65, 2.12, 0.52], [9.24, 2.86, 3.16], [2.46, 9.1, 11.56], [2.93, 6.23, 9.75], [1.23, 8.52, 2.4], [5.63, 8.64, 11.1], [1.29, 5.59, 3.04], [10.45, 6.75, 2.24], [1.82, 0.8, 7.68], [7.68, 7.23, 2.86], [3.07, 11.4, 1.56], [2.42, 3.8, 8.59], [8.59, 10.49, 0.7], [11.38, 4.11, 1.36], [3.48, 7.17, 1.51], [1.08, 10.39, 9.19], [2.0, 0.45, 4.64], [0.14, 6.26, 8.17], [7.42, 9.49, 7.2], [10.4, 10.01, 3.08], [7.01, 0.07, 10.1]]}}, "density": {"method": "The volume that VASP's r²SCAN+rVV10 gave after the learned potential's quench.", "known_error": "It was 4% from the measured density (root mean square) in 45 oxide glasses and dense films.", "g_per_cm3": 5.43}, "thermal_conductivity": {"method": "Calculated by the harmonic theory of Allen and Feldman, in r²SCAN+rVV10 without spin, by our plane-wave PAW DFT code. That relaxed the cell's atoms again at its volume, to 0.003 eV/Å, and found its force constants by perturbation theory, at 500 eV and Γ. They were interpolated to 4×4×4 wavevectors, with the long-ranged forces of the Born charges. A mode's diffusivity sums its couplings to the others by the heat flux, and we gave that sum's delta function a Gaussian's standard deviation of 0.94 meV, which is four spacings of the lower half of the modes. The modes have Bose–Einstein statistics, and the structure is frozen at every temperature. Anharmonicity, the long free paths of sound waves, any electrons' heat and a film's interfaces are left out.", "known_error": "It usually reads low, and it failed its check on films. For about 55 bulk oxide glasses at room temperature, it gave a median 0.8 of the measured value, and 0.65 to 1.1 for eight in ten. About a quarter of those were measured as diffusivities, which we multiplied by our own heat capacities. For 19 oxide and nitride films the median was 0.8 too, but that range was 0.5 to 1.6, and it predicted the changes between one laboratory's films no better than assuming none. In–Zn and In–Ga–Zn oxides read 0.45 to 0.75, and no oxide of Hf or Zr could be checked. Other temperatures are nearly unchecked, and the cold values can be much lower still, as Si₃N₄'s was at 100 K.", "at_300_k_w_per_m_k": 0.659, "along_x_y_and_z_at_300_k_w_per_m_k": [0.685, 0.665, 0.627], "by_temperature_w_per_m_k": {"100 K": 0.377, "150 K": 0.493, "200 K": 0.571, "250 K": 0.624, "300 K": 0.659, "400 K": 0.702, "500 K": 0.725, "600 K": 0.738}}, "dielectric_response": {"method": "Perturbation theory in r²SCAN+rVV10 by our DFT code, on a shifted 2×2×2 mesh, with the ions' part from the harmonic modes at Γ. One soft mode can dominate that part in a cell.", "known_error": "These weren't themselves checked against measurements. In 356 oxide cells both constants were a median 2% above those of a method in VASP, whose static constant erred by about 25% against measured oxides. That one was 1.6 to 1.8 times too high for five of nine films with much La or Zr, and only 0.4 to 0.6 of the four highest measured constants, those of Nb₂O₅, SrTa₂O₆, LaLuO₃ and a bismuth borate.", "electronic_dielectric_constant": 4.6, "static_dielectric_constant": 22.7, "mean_born_charges_e": {"Al": 2.46, "Ba": 2.81, "La": 3.9, "N": -3.05, "O": -2.51}}, "run_times": ["r²SCAN+rVV10 relaxation, perturbation theory with a field and Allen–Feldman sums in our DFT code (97 atoms): 558 s on 16 vCPUs (AMD EPYC)."]}